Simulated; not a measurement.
{"formula": "C10H8CdClN3S", "space_group": "P-1", "property": "band gap under pressure", "method": {"name": "r²SCAN+rVV10, from cells of slightly less and more volume with the shape and atoms relaxed, at 0 K", "program": "dft", "known_error": "In our tests of r²SCAN on nine mostly stiff crystals without moments, the gap's dE/d ln V was on average 1.0 eV from the measured one and its dE/dP 7 meV per GPa, though a soft crystal's error per GPa can be many times that."}, "notes": ["Its molecules, chains or layers are only weakly bound to one another, so the modulus, and any slope per GPa, is rough.", "The remaining notes are on the crystal's structure and ground state.", "The gap in r²SCAN+rVV10 is typically 20 to 30% too narrow, by our tests."], "caution": "Some of these results are doubtful; see the notes after them.", "structure": {"cell": {"a": 7.318, "b": 8.359, "c": 10.462, "alpha": 105.02, "beta": 98.21, "gamma": 111.93}, "sites": [["Cd", "2i", 0.1358, 0.4003, 0.0998], ["C", "2i", 0.1665, 0.4285, 0.4177], ["C", "2i", 0.2241, -0.0052, 0.4954], ["C", "2i", 0.236, 0.5035, 0.5615], ["C", "2i", 0.243, 0.0352, 0.9981], ["C", "2i", 0.2985, 0.0828, 0.6387], ["C", "2i", 0.3185, 0.0734, 0.4087], ["C", "2i", 0.4058, 0.6679, 0.6205], ["C", "2i", 0.4273, 0.6698, 0.3914], ["C", "2i", 0.47, 0.2471, 0.6959], ["C", "2i", 0.4936, 0.2427, 0.4635], ["N", "2i", 0.2557, 0.1797, 0.0588], ["N", "2i", 0.2577, 0.5074, 0.3361], ["N", "2i", 0.4541, 0.6607, 0.1577], ["H", "2i", 0.0311, 0.2995, 0.3671], ["H", "2i", 0.0897, 0.8646, 0.4528], ["H", "2i", 0.1569, 0.4324, 0.6243], ["H", "2i", 0.2205, 0.0214, 0.7065], ["H", "2i", 0.2596, 0.0068, 0.2982], ["H", "2i", 0.4307, 0.7459, 0.1096], ["H", "2i", 0.4662, 0.73, 0.7311], ["H", "2i", 0.4361, 0.3709, 0.8776], ["S", "2i", 0.2379, 0.838, 0.9153], ["Cl", "2i", 0.0639, 0.3715, 0.8457]], "relaxed_in": "r²SCAN+rVV10", "starting_structure": "a measured one from the Crystallography Open Database"}, "values": {"gap_slope_with_pressure_meV_per_GPa": -22.1, "gap_slope_with_log_volume_eV": 0.34, "least_direct_gap_slope_with_log_volume_eV": null, "hydrostatic_bulk_modulus_GPa": 15.6}, "ground_state": {"method": "r²SCAN+rVV10", "program": "dft", "energy_above_hull_meV_per_atom": 213, "band_gap_eV": 2.73, "magnetic_order": "none"}, "notes_on_the_results": {"notes": ["With 2% less and more volume (steps of 0.02 in ln V), and the shape and atoms relaxed, the pressure changes by +0.33 and −0.29 GPa, which is a bulk modulus of 15.6 GPa. Each 1% of volume changes a by 0.27%, b by 0.72% and c by 0.27%, and the angles too.", "The r²SCAN+rVV10 gap changes by −11 meV when squeezed and by +3 meV when stretched, so dE/d ln V is 0.34 eV and dE/dP is −22.1 meV per GPa. The two sides differ, so that slope is rough.", "The least direct gap changes by −8 meV when squeezed and by +19 meV when stretched. Those make no single slope. The squeezed side alone gives a dE/d ln V of 0.41 eV and the stretched side 0.96, and neither counts as a result.", "A slope of under 1 eV in the volume is within the method's error, so even its sign is unsure."]}, "run_times": {"this_property": ["r²SCAN+rVV10 relaxation in a fixed cell, 11 runs (48 atoms, 100 k-points): from 30 s (1 step) to 2.3 min (11 steps) on 16 vCPUs (AMD EPYC), summing to 16 min.", "r²SCAN+rVV10 single point with band energies, 3 runs (48 atoms, bands at 54 k-points): from 19 s to 23 s (both of those: 24 k-points) on 16 vCPUs (AMD EPYC), summing to 61 s.", "Together these used 4.5 vCPU-hours."]}}